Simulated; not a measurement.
{"formula": "TaCoRh", "space_group": "P6_3/mmc", "property": "optical response and colour of a metal", "method": {"name": "r²SCAN", "program": "dft", "known_error": "In our tests on 21 metals, its reflectance near 633 nm missed the measured one by 4 percentage points in the median, but by 19 to 28 in copper, TiN and AuAl₂, and in an earlier test by 38 in VN."}, "notes": ["The spectrum is that of independent particles, without local fields or spin–orbit coupling. The free electrons' damping isn't calculated, but taken as 0.1 eV. The transitions between bands are smeared by 0.1 eV, and their lifetimes, which would smooth peaks and dips, are left out.", "A reflectance is a flat surface's at normal incidence, and the colour is that of its mirror reflection in daylight. They and ε are means over polarisations. The film is free-standing and has that mean ε, and the sunlight is AM1.5G. The sphere is far smaller than the wavelength, and a value for a range is a mean over photon energy. The dip is the lowest clear local minimum from 390 to 750 nm, and its place is only rough.", "These are the figures of the magnetic order that is given, and can change much with that order. The plasma energy and colour can be far off if the moments are false.", "The lowest plasmon is taken as the first energy at which ε₁ rises through zero with an ε₂ under 2, or under 5 if that zero is sharp. The strongest peak of energy loss can lie far higher. Over 8 eV ε₁ often grazes zero, so the plasmon can be many eV wide, and another zero could have counted. Its energy hasn't been tested against measurement.", "The remaining notes are on the crystal's structure and ground state.", "r²SCAN puts the magnetic metals Cr, Fe and Co too low in energy beside many of their compounds, so one that has been made can seem unstable, most of all where that element is among its competing phases.", "r²SCAN can give a metal moments that are too large, or that the real one lacks, and can choose the wrong order."], "values": {"unscreened_plasma_energy_of_free_electrons_eV": 2.96, "least_unscreened_plasma_energy_over_polarisations_eV": 2.67, "polarisation_of_plasmon_and_onset": "along c", "lowest_plasmon_eV": 15.19, "interband_onset_eV": null, "reflectance_percent": {"450 nm": 54, "550 nm": 58, "633 nm": 58, "650 nm": 59}, "permittivity_at_633_nm": {"ε1": 8.5, "ε2": 31}, "dip_in_reflectance": {"wavelength_nm": 440, "reflectance_percent": 54}, "interband_ε2": {"0.5 eV": 48, "0.75 eV": 42, "1 eV": 41, "1.25 eV": 37, "1.5 eV": 29, "2 eV": 29, "3 eV": 24, "5 eV": 12}, "colour_CIELAB": {"L*": 80, "a*": -1, "b*": 2, "C*": 3}, "sunlight_absorbed_by_an_opaque_piece_percent": 42, "daylight_through_a_10_nm_film_percent": 14, "width_of_hyperbolic_range_eV": 0.0, "absorption_of_a_small_sphere_in_water_um2_per_um3": {"400 to 700 nm": 8.7, "700 to 1350 nm": 3.3}, "mean_interband_ε2_from_800_to_2500_nm": 39}, "structure": {"cell": {"a": 4.243, "c": 5.296}, "sites": [["Ta", "2c", "1/3", "2/3", 0.25], ["Co", "2d", "1/3", "2/3", 0.75], ["Rh", "2a", 0, 0, 0]], "relaxed_in": "r²SCAN", "starting_structure": "a calculated one from the Alexandria database"}, "ground_state": {"method": "r²SCAN", "program": "dft", "energy_above_hull_meV_per_atom": 50, "magnetic_order": "antiferromagnetic"}, "notes_on_the_results": {"notes": ["The free electrons' plasma energy is 2.96 eV (2.7 across c and 3.5 along c). The plasmon is given for light polarised along c, where the crystal conducts best. That polarisation's ε₁ first rises through zero at 0.58 eV, but with an ε₂ of 47 that is too damped to count as a plasmon. The lowest zero that is sharp, or has little loss, is the plasmon at 15.19 eV.", "For light polarised along c, the ε₂ of the transitions between bands is already over 1 at 0.3 eV, the lowest energy that is looked at, so no onset is given. A clear window, in which it stays under 1 just above the plasmon, is looked for only where the plasmon lies under 5 eV.", "At 633 nm, by axis, ε is 15 + 31i across c and −4.2 + 30i along c. Depending on the polarisation, it reflects 56% across c and 63% along c, a contrast of 7 points.", "The absorption of a small sphere of it in water has no strong, clear peak between 0.5 and 5 eV, but rises to 43 μm² per μm³ by 5 eV. The sphere's plasmon needs ε₁ near −3.5 and a small ε₂.", "From 1.82 eV to 2.12 eV, ε₁ is negative for one polarisation and positive for another, and that is the widest of several such stretches. But to count as hyperbolic it has to be larger in size than ε₂ in both, and no such range is 0.05 eV wide. Within that stretch it comes nearest at 2.00 eV, where ε is 15 + 30i across c and −4.3 + 28i along c."]}, "run_times": {"this_property": ["r²SCAN single point with independent-particle optics (6 atoms, 1,440 k-points, 105 bands, k·p interpolation between the k-points, spin-polarised): 2.8 min on 4 vCPUs (AMD EPYC)."]}}